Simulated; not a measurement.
{"formula": "K3CaIrO6", "space_group": "R-3c", "property": "band gap", "method": {"name": "HSE06, without phonons or spin–orbit coupling", "program": "dft", "known_error": "In our one test on a magnet of a 4d or 5d metal HSE06's gap was about 2 eV wider than the measured one, and in 44 magnetic insulators of 3d metals it missed by 0.7 eV on average."}, "notes": ["The least direct gap is taken within one spin.", "HSE06 with spin–orbit coupling isn't set up here for magnets.", "Spin–orbit coupling, which is left out, may change this gap.", "An atomic sphere holds only a third to three quarters of a 4d or 5d ion's spin.", "Coordinates of k are in the reciprocal axes of the conventional cell.", "The remaining notes are on the crystal's structure and ground state.", "Without a U, r²SCAN can turn an insulating oxide or halide with moments into a metal.", "The magnetic orders were compared without spin–orbit coupling, which is strong on Ir, and can change which is lowest.", "r²SCAN can give a metal moments that are too large, or that the real one lacks, and can choose the wrong order."], "caution": "Some of these results are doubtful; see the notes after them.", "structure": {"cell": {"a": 10.276, "c": 11.603}, "sites": [["K", "18e", 0.3595, 0, 0.25], ["Ca", "6a", 0, 0, 0.25], ["Ir", "6b", 0, 0, 0], ["O", "36f", 0.0159, 0.1559, 0.4008]], "relaxed_in": "r²SCAN", "starting_structure": "a guess, made by putting other elements into another crystal's structure, and relaxing or resizing it with learned potentials"}, "values": {"band_gap_eV": 0.89, "gap_type": "indirect", "valence_top_at": "zone-boundary point k = (0.5, 0.5, 0)", "conduction_bottom_at": "Γ", "least_direct_gap_eV": 0.95, "least_direct_gap_at": "zone-boundary point k = (0.5, 0.5, 0)", "band_gap_with_spin_orbit_eV": null, "sizes_of_the_largest_moments_within_atomic_spheres_μB": {"Ir": 0.8, "O": 0.12}}, "ground_state": {"method": "r²SCAN", "program": "dft", "energy_above_hull_meV_per_atom": 26, "band_gap_eV": 0.0, "band_gap_with_spin_orbit_eV": 0.0, "magnetic_order": "ferromagnetic"}, "notes_on_the_results": {"notes": ["Both edges belong to the majority spin.", "HSE06 can hold up moments and open a false gap in a compound of a 4d or 5d metal that is really a metal, as many ruthenates and molybdates are.", "The structure was relaxed as a metal's, since r²SCAN leaves it no gap.", "The remaining notes are on the crystal's structure and ground state.", "The Ir ions lie on a symmetry axis and, by a rough count from the net moment, may have their d level partly filled. Uniform strains that split it led to no clearly lower state, but no run started from a Jahn–Teller distortion that alternates from ion to ion. So r²SCAN could have missed a gap that needs such a distortion, or an order of the orbitals or charges."]}, "run_times": {"this_property": ["HSE06 single point with band energies, 2 runs (22 atoms, 54 k-points, spin-polarised): 84 s (bands at 5 k-points) and 3.0 min (bands at 9 k-points) on 16 vCPUs.", "HSE06 single point with band energies (22 atoms, 54 k-points, bands at 9 k-points, spin-polarised): 2.9 min on 32 vCPUs (Intel Xeon).", "PBEsol+U single point, 6 runs (22 atoms, 2×2×2 k-mesh, spin-polarised): 11 to 17 s each on 4 vCPUs (Intel Xeon), summing to 92 s.", "PBEsol+U search for the lowest filling of the orbitals (22 atoms, 2×2×2 k-mesh, spin-polarised, light settings): 2.3 min on 4 vCPUs (Intel Xeon).", "Together these used 3.0 vCPU-hours."]}}